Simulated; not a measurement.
{"formula": "Hf2ON2", "space_group": "P1", "property": "Bader charges", "method": {"name": "r²SCAN, with Bader's analysis of the density", "program": "our DFT code", "known_error": "In our tests on over 100 crystals, our DFT code's and VASP's mean charges of an element differed by 0.01 e in the median, and by about 0.3 e at most, in perchlorates, where our DFT code's match a calculation with all the electrons."}, "notes": ["Sites are numbered by element in the order of the structure's list, and are given only where an element's atoms differ by 0.05 e or more.", "A Bader charge is not an oxidation state: in a salt it's usually smaller, and in an alloy it also counts how the atoms share the space.", "Our own script averages the atoms' charges, and gives any maximum of the density on a bond between two like atoms of a non-metal or metalloid to those atoms.", "The values leave out spin–orbit coupling.", "The remaining notes are on the crystal's structure and ground state.", "The gap in r²SCAN is typically 20 to 30% too narrow, by our tests."], "caution": "The crystal's structure or ground state is in some doubt; see the notes after the results.", "values": {"mean_charges_e": {"Hf": 2.51, "O": -1.42, "N": -1.8}, "charges_of_unlike_sites_e": {"Hf1": 2.54, "Hf2": 2.47, "Hf3": 2.53, "Hf4": 2.48, "Hf5": 2.51, "Hf6": 2.55, "Hf7": 2.46, "Hf8": 2.51, "Hf9": 2.48, "Hf10": 2.57, "Hf11": 2.47, "Hf12": 2.53, "Hf13": 2.52, "Hf14": 2.48, "Hf15": 2.53, "Hf16": 2.53}, "mean_basin_volumes_Å3": {"Hf": 10.7, "O": 13.2, "N": 14.4}}, "structure": {"cell": {"a": 8.679, "b": 8.693, "c": 8.723, "alpha": 109.59, "beta": 109.35, "gamma": 109.24}, "sites": [["Hf", "1a", 0, 0, 0], ["Hf", "1a", 0.0007, 0.4929, 0.5007], ["Hf", "1a", 0.0422, 0.7171, 0.2503], ["Hf", "1a", 0.2204, 0.188, 0.4653], ["Hf", "1a", 0.2504, 0.4767, 0.228], ["Hf", "1a", 0.2499, 0.9562, 0.7151], ["Hf", "1a", 0.2829, 0.7525, 0.9648], ["Hf", "1a", 0.4569, 0.2111, 0.1821], ["Hf", "1a", 0.4928, 0.9332, 0.4318], ["Hf", "1a", 0.4974, 0.4402, 0.9232], ["Hf", "1a", 0.5357, 0.7182, 0.7518], ["Hf", "1a", 0.7124, 0.6801, 0.4741], ["Hf", "1a", 0.7393, 0.9707, 0.2098], ["Hf", "1a", 0.7482, 0.4631, 0.7028], ["Hf", "1a", 0.784, 0.2472, 0.9653], ["Hf", "1a", 0.9621, 0.2234, 0.6799], ["O", "1a", 0.0249, 0.227, 0.942], ["O", "1a", 0.2169, 0.2108, 0.7414], ["O", "1a", 0.4831, 0.4719, 0.176], ["O", "1a", 0.5214, 0.1984, 0.9506], ["O", "1a", 0.7646, 0.9284, 0.452], ["O", "1a", 0.7784, 0.5162, 0.9937], ["O", "1a", 0.9698, 0.9106, 0.193], ["O", "1a", 0.9775, 0.7495, 0.483], ["N", "1a", 0.007, 0.4568, 0.247], ["N", "1a", 0.0215, 0.4979, 0.7625], ["N", "1a", 0.2052, 0.9592, 0.9395], ["N", "1a", 0.2321, 0.6912, 0.1672], ["N", "1a", 0.2574, 0.2376, 0.2597], ["N", "1a", 0.2822, 0.7285, 0.6997], ["N", "1a", 0.2874, 0.9777, 0.4871], ["N", "1a", 0.4754, 0.4303, 0.6729], ["N", "1a", 0.4776, 0.7033, 0.4839], ["N", "1a", 0.5142, 0.6952, 0.9944], ["N", "1a", 0.5246, 0.0161, 0.2318], ["N", "1a", 0.707, 0.1922, 0.6863], ["N", "1a", 0.7158, 0.4254, 0.4412], ["N", "1a", 0.7399, 0.0072, 0.9816], ["N", "1a", 0.7973, 0.7402, 0.7496], ["N", "1a", 0.9897, 0.2338, 0.4456]], "relaxed_in": "r²SCAN", "starting_structure": "a calculated one from the Materials Project"}, "ground_state": {"method": "r²SCAN", "program": "our DFT code", "energy_above_hull_meV_per_atom": 6, "magnetic_order": "none"}, "notes_on_the_results": {"notes": ["The remaining notes are on the crystal's structure and ground state.", "The crystal lies 6 meV per atom above another structure of this formula, one from the Materials Project in space group P1 too but with its atoms arranged differently."]}, "run_times": {"this_property": ["Our DFT code, r²SCAN single point with Bader charges (40 atoms, 96 k-points): 4.0 min on 16 vCPUs (Intel Xeon)."]}}